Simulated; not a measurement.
{"what": "Modifying a surface, as before an etch: added Cl, on Mo(110), with half a layer of O in threefold hollows (2×1)", "coverage": "12 Cl atoms in the cell, which is 10.7 per nm², or 3/4 for each (1×1) cell of the unreconstructed face", "series": "The coverage changes, through 4, 8, 12 and 16 in the cell.", "method": "Plane-wave PAW DFT in our DFT code, with a smooth cutoff centred on 570 eV, a Γ-centred 3×3 mesh, a dipole correction, and Gaussian smearing of 0.2 eV, extrapolated to zero. Slabs and gases were relaxed in r²SCAN+rVV10. RPBE and rev-vdW-DF2 are single points on the r²SCAN+rVV10 structures and lattice, and of those only rev-vdW-DF2 has dispersion. The cell keeps the untreated lattice, so a modified layer can be strained. Energies have no zero-point, thermal or spin–orbit terms, and none is a barrier. Each slab's energy had a search for lower electronic states, spin-polarised ones included. Each gas is the lowest of a few shapes, in each functional's own lowest spin, which needn't be the measured ground state.", "starting_surface": "Mo₆₄O₈, over 111.8 Å². The slab was cut from the bulk crystal, with 4 atomic layers. The lowest 2 are held at the bulk's places. The pattern of O is borrowed from W(110).", "search": "Basin hopping with short anneals, on the learned potentials PET-MAD-XS and PET-MAD-S (1.6), which have no spin, tried 13,893 structures, with the added atoms on the surface, in its bonds and beneath it. From the lowest, 400 more were tried on another learned potential. The lowest structures on like materials, at a neighbouring coverage (after a further search) and with other added elements were also tried here, first on a learned potential. The structure shown was missed by this coverage's own search, and found by a further search from a neighbouring coverage's lowest. The surface's own atoms could move, but none was added or lost. A structure didn't count if a molecule had come off, if two like added atoms had bonded, if one lay among the held atoms, or if it stood over 6 Å above the starting top. DFT calculated 25 of them and relaxed 12, with PET-MAD-S choosing the optimiser's steps. DFT ranked them without spin, apart from the few that had a search for lower states, and then tried 21 of the others again with spin. The lowest in this cell needn't be the real surface's form, nor one that it can reach.", "known_errors": "This kind's check against measurements passed for structures, and missed for energies and levels. In r²SCAN+rVV10, 25 bond lengths of adatoms on metals, Si and Ge were off by a mean 1.3% (0.03 Å), and the commonest site was right in all 30 layers, though for I on Ni(100) the lowest structure was a rebuilt one, and not the measured overlayer. It overbound H, O, Cl and I on metals by a mean 12% of the bond to the free atom (0.41 eV in 14 cases, against a mark of 8%), and by 28% in the four with a halogen. On those 14, rev-vdW-DF2 erred by 12% and RPBE by 5%. They take the lowest calculated coverage, which can be below the measured one. In r²SCAN+rVV10, eight changes of a work function, ionisation energy or electron affinity were off by a mean 38% (0.51 eV, against a mark of 25%), and 11 of 12 measured signs were right. The largest error was 87% (2.6 eV), for O on diamond, where the search found a rebuilt layer that the real surface needn't have. Against nine measured enthalpies of reactions among main-group gases, the bare electronic energies were off by a mean 2% (0.16 eV) in r²SCAN+rVV10, 8% in RPBE, 5% in rev-vdW-DF2 and 2% in HSE06. Against four of tungsten's fluorides, which also lack spin–orbit coupling, r²SCAN+rVV10 overbound by a mean 7% (0.9 eV). Removal energies haven't been checked against measurements, and aren't etch rates. They can jump by several eV between coverages, with how well the hole heals. Of about 1,600 whose remaining atoms another calculation also reached, a fifth were over 10% lower with the rest in its lowest known form. RPBE's removal energies can be far below the others'. In one test each on Si, TiN and HfO₂, relaxing the slabs in RPBE at its own volume raised them by 1, 5 and 19% (up to 0.65 eV), which closed under a fifth of that difference. A second search, twice as hard and from another seed, ended over 0.05 eV a cell above or below the first in 3 of 78 plain overlayers, and in 33 of 76 rebuilt layers. Those 33 differed by a median 3% of the mean reaction energy (0.04 eV), and four by over 10%. On the same structures and one k-point, VASP differed from our DFT code by a mean 0.7% in both 173 reaction energies (0.01 eV) and 100 removal energies (0.03 eV). Lower structures can still have been missed. A rebuilt layer's shift of levels depends on the structure that its search ended in, which all the methods share. In 76 such layers a second search moved it by a mean 22% (0.24 eV) in r²SCAN+rVV10, and by up to 2 eV, with a change of sign. It moved 78 plain overlayers' shifts by a mean 4%, and seven of those by 0.05 to 0.5 eV.", "lowest_structure_in_r²SCAN+rVV10": "Back bonds broken in the cell: 22. Added atoms that lie beneath a neighbour: 2. The starting surface's adsorbed O counts among its own atoms, so an O's hop to another site also breaks back bonds. Atoms other than H, N, O, S and halogens that lie over 1.2 Å from the starting places that they best match: 3 Mo (up to 6.1 Å; 3 lifted by over 1.5 Å, and at most 4.7). New bonds among the surface's own atoms: 15 Mo–O and 1 Mo–Mo.", "reaction_energies_eV (negative is downhill)": [{"reaction": "1/2 Cl₂(g) → Cl(surface)", "mean_from_the_starting_surface": {"r²SCAN+rVV10": -1.88, "RPBE": -1.2, "rev-vdW-DF2": -1.67}, "methods_on_its_sign": "they agree", "mean_from_8_to_12_in_the_cell": {"r²SCAN+rVV10": -1.17, "RPBE": -0.95, "rev-vdW-DF2": -1.01}}, {"reaction": "Cl(g) → Cl(surface)", "mean_from_the_starting_surface": {"r²SCAN+rVV10": -3.19, "RPBE": -2.5, "rev-vdW-DF2": -3.08}, "methods_on_its_sign": "they agree"}, {"reaction": "HCl(g) → Cl(surface) + 1/2 H₂(g)", "mean_from_the_starting_surface": {"r²SCAN+rVV10": -0.92, "RPBE": -0.3, "rev-vdW-DF2": -0.81}, "methods_on_its_sign": "they agree"}], "taking_off_an_atom": {"about": "The energy to take one atom of the surface into the gas, alone or with ligands from within 5 Å. PET-MAD-S ranked up to 12 unlike atoms that have enough within that reach, mostly with only their own and the nearest others, and DFT relaxed what the easiest of those left behind. That had no further search, so each value is an upper bound on its reaction's energy in this cell. A lone atom was taken from a modified site. Bonds and moves are net changes, since a like atom can drop into the hole. Only these products were tried.", "from_this_surface": [{"leaves_as": "MoCl(g)", "its_unpaired_electrons_in_r²SCAN+rVV10": 5, "energy_eV": {"r²SCAN+rVV10": 5.33, "RPBE": 4.5, "rev-vdW-DF2": 5.66}, "methods_on_the_sign": "they agree", "bonds_cut": {"Mo–Mo": 2, "Mo–Cl": 4}, "its_ligands": "It had 1 of its 1 ligand already.", "atoms_tried": 3, "largest_move_of_the_rest_Å": 0.32}, {"leaves_as": "MoO₂Cl₂(g)", "its_unpaired_electrons_in_r²SCAN+rVV10": 0, "energy_eV": {"r²SCAN+rVV10": 3.07, "RPBE": 1.58, "rev-vdW-DF2": 2.49}, "methods_on_the_sign": "they agree", "bonds_cut": {"Mo–Mo": 2, "Mo–Cl": 4, "Mo–O": 6}, "net_bonds_gained_by_the_rest": {"Mo–Mo": 5, "Mo–Cl": 6, "Mo–O": 1}, "its_ligands": "It had 2 of its 4 ligands, and took 2 from other atoms.", "atoms_tried": 3, "largest_move_of_the_rest_Å": 2.11}, {"leaves_as": "MoOCl₄(g)", "its_unpaired_electrons_in_r²SCAN+rVV10": 0, "energy_eV": {"r²SCAN+rVV10": 4.97, "RPBE": 1.89, "rev-vdW-DF2": 4.19}, "methods_on_the_sign": "they agree", "bonds_cut": {"Mo–Mo": 2, "Mo–Cl": 5, "Mo–O": 3}, "net_bonds_gained_by_the_rest": {"Mo–Mo": 1}, "its_ligands": "It had 4 of its 5 ligands, but by the net change it left 1 of those behind, and took 2 from other atoms.", "atoms_tried": 3, "largest_move_of_the_rest_Å": 0.99, "with_the_rest_in_its_lowest_known_form": {"about": "Another calculation reached a lower structure of the remaining atoms, by taking MoOCl₄ off the surface with added Cl (12 in the cell), in another structure of that surface. Getting there from this one may take several hops, which weren't calculated.", "energy_eV": {"r²SCAN+rVV10": 1.48, "RPBE": 0.04, "rev-vdW-DF2": 1.08}}}], "from_the_starting_surface": [{"leaves_as": "Mo(g)", "its_unpaired_electrons_in_r²SCAN+rVV10": 6, "energy_eV": {"r²SCAN+rVV10": 7.58, "RPBE": 6.87, "rev-vdW-DF2": 8.26}, "methods_on_the_sign": "they agree", "bonds_cut": {"Mo–Mo": 6, "Mo–O": 1}, "atoms_tried": 2, "largest_move_of_the_rest_Å": 0.36}]}, "the_modified_layer": {"about": "All in r²SCAN+rVV10, as means over each group. For the surface's own atoms, two numbers are the values before and after the modification. Bonds are judged by distance. A back bond joins two of the starting surface's atoms, other than H and terminal groups, and counts as broken once it's 25% longer or another atom has gone into it. ICOHP (more negative for a stronger covalent bond, and not a bond energy) and the bond order ICOBI come from our DFT code's own, still provisional projection, and compare only between bonds of the same elements. Bader's charges are left out where their basins are in doubt. Löwdin's depend on the projection, and show only trends.", "added_atoms": [{"atoms": "5 Cl, bonded to 3 Mo", "height_over_those_Å": 1.77, "Bader_charge_e": -0.55, "Löwdin_charge_e": -0.2, "Cl–Mo": {"length_Å": 2.542, "range_Å": [2.41, 2.74], "ICOHP_eV": -2.08, "ICOBI": 0.3}}, {"atoms": "3 Cl, bonded to 2 Mo", "height_over_those_Å": 1.19, "Bader_charge_e": -0.52, "Löwdin_charge_e": -0.24, "Cl–Mo": {"length_Å": 2.462, "range_Å": [2.4, 2.58], "ICOHP_eV": -2.74, "ICOBI": 0.45}}, {"atoms": "2 Cl, bonded to 1 Mo", "height_over_those_Å": 1.89, "Bader_charge_e": -0.57, "Löwdin_charge_e": -0.38, "Cl–Mo": {"length_Å": 2.389, "range_Å": [2.31, 2.47], "ICOHP_eV": -3.61, "ICOBI": 0.61}}, {"atoms": "2 Cl, bonded to 2 Mo, with at least one of those over 0.6 Å above it", "height_over_those_Å": 0.5, "Bader_charge_e": -0.52, "Löwdin_charge_e": -0.23, "Cl–Mo": {"length_Å": 2.458, "range_Å": [2.4, 2.52], "ICOHP_eV": -2.81, "ICOBI": 0.48}}], "lowest_and_highest_added_atom_over_the_starting_top_Å": [0.27, 5.85], "mean_distance_to_the_nearest_like_added_atom_Å": {"Cl": 3.26}, "the_surface's_atoms": [{"atoms": "4 Mo, bonded to 1 Cl of the added atoms", "rise_Å": -0.01, "Bader_charge_e": [0.56, 0.79], "change_of_Löwdin_charge_e": 0.08, "back_bonds_an_atom": {"before": 7.8, "kept": 7.5, "broken": 0.2, "new": {"Mo": 0.5, "O": 0.2}}, "kept_back_bonds": {"to": "Mo, O", "length_Å": [2.565, 2.595], "ICOHP_eV": [-2.39, -2.2], "ICOBI": [0.516, 0.466]}}, {"atoms": "7 Mo, bonded to 2 Cl of the added atoms", "rise_Å": 0.02, "Bader_charge_e": [0.48, 0.62], "change_of_Löwdin_charge_e": 0.01, "back_bonds_an_atom": {"before": 7.4, "kept": 5.9, "broken": 1.6, "new": {"Mo": 1.0, "O": 0.3}}, "kept_back_bonds": {"to": "Mo, O", "length_Å": [2.649, 2.676], "ICOHP_eV": [-2.22, -2.11], "ICOBI": [0.54, 0.515]}}, {"atoms": "2 lifted Mo, bonded to 2 Cl of the added atoms", "rise_Å": 2.48, "Bader_charge_e": [0.49, 1.36], "change_of_Löwdin_charge_e": 0.43, "size_of_the_Hirshfeld_moment_μB": [0, 0.12], "back_bonds_an_atom": {"before": 7.5, "kept": 3.0, "broken": 4.5, "new": {"Mo": 0.5, "O": 1.5}}, "kept_back_bonds": {"to": "Mo, O", "length_Å": [2.589, 2.625], "ICOHP_eV": [-2.51, -2.89], "ICOBI": [0.584, 0.845]}}, {"atoms": "1 lifted Mo, bonded to 5 Cl of the added atoms", "rise_Å": 4.73, "Bader_charge_e": [0.37, 1.55], "change_of_Löwdin_charge_e": 0.55, "size_of_the_Hirshfeld_moment_μB": [0, 1.06], "back_bonds_an_atom": {"before": 7.0, "kept": 1.0, "broken": 6.0, "new": {"Mo": 1.0}}, "kept_back_bonds": {"to": "Mo", "length_Å": [2.722, 2.513], "ICOHP_eV": [-2.05, -2.77], "ICOBI": [0.543, 0.917]}}], "broken_back_bonds_in_the_cell": 22, "the_cell's_net_and_summed_absolute_moments_μB": {"after": [1.05, 1.6]}}, "levels_eV": {"work_function_before_and_after": {"r²SCAN+rVV10": [5.17, 5.69], "RPBE": [4.89, 5.45], "rev-vdW-DF2": [5.33, 5.68]}, "its_change": {"r²SCAN+rVV10": 0.52, "RPBE": 0.55, "rev-vdW-DF2": 0.35}}, "other_structures": {"others_that_r²SCAN+rVV10_relaxed_to_within_0.01_to_0.2_eV_a_cell": 1, "some_with_other_sites_or_bonds (which needn't be the next lowest)": [{"r²SCAN+rVV10_energy_above_this_one_eV_a_cell": 0.22, "added_atoms": "5 Cl bonded to 2 Mo; 5 Cl bonded to 3 Mo; 1 Cl bonded to 1 Mo; 1 Cl bonded to 2 Mo, with at least one of those over 0.6 Å above it. Broken bonds of the surface's own: 24. New ones: 16."}, {"r²SCAN+rVV10_energy_above_this_one_eV_a_cell": 0.82, "added_atoms": "7 Cl bonded to 3 Mo; 4 Cl bonded to 1 Mo; 1 Cl bonded to 3 Mo, with at least one of those over 0.6 Å above it. Broken bonds of the surface's own: 8. New ones: 4."}, {"r²SCAN+rVV10_energy_above_this_one_eV_a_cell": 1.49, "added_atoms": "3 Cl bonded to 1 Mo; 3 Cl bonded to 2 Mo; 3 Cl bonded to 2 Mo, with at least one of those over 0.6 Å above it; 3 Cl bonded to 3 Mo. Broken bonds of the surface's own: 10. New ones: 1."}]}, "structure": {"about": "Relaxed in r²SCAN+rVV10, in Cartesian Å, and without its 32 deepest atoms.", "cell": [[10.891, 0.0, 0.0], [-3.63, 10.268, 0.0], [0.0, 0.0, 27.0]], "added": ["Cl 2.56 9.82 15.66", "Cl 3.44 7.29 13.18", "Cl 5.20 10.13 13.08", "Cl 0.58 9.18 12.65", "Cl 5.92 1.58 12.59", "Cl 2.07 4.98 10.90", "Cl 6.87 6.75 10.63", "Cl 0.28 1.62 10.59", "Cl 8.59 3.50 10.50", "Cl 5.34 3.93 10.26", "Cl -1.79 8.97 10.21", "Cl 3.45 1.35 10.08"], "others": ["Mo 2.82 9.65 13.37", "Mo 4.13 8.76 11.42", "Mo 2.17 10.00 10.88", "O 5.56 9.47 10.14", "O 3.99 7.16 10.13", "O 1.31 8.51 9.89", "O 6.84 1.06 9.85", "O -0.36 6.12 9.71", "Mo 3.67 5.53 8.95", "Mo 7.09 10.20 8.80", "Mo 5.47 7.86 8.78", "Mo 6.99 2.71 8.69", "Mo 0.97 5.10 8.66", "Mo 9.96 2.60 8.64", "Mo 2.69 7.86 8.64", "Mo -1.80 5.17 8.63", "Mo -0.13 7.81 8.63", "Mo 8.06 0.08 8.62", "Mo 1.67 2.20 8.60", "Mo 6.44 5.32 8.58", "Mo 8.02 7.63 8.53", "O 2.72 3.88 8.49", "O 5.24 2.19 7.74", "O -0.26 9.73 7.74", "Mo 3.59 1.27 6.53", "Mo 9.05 1.30 6.51", "Mo 1.81 6.42 6.51", "Mo -1.82 9.05 6.49", "Mo -0.05 3.85 6.48", "Mo 3.64 9.00 6.48", "Mo 4.54 6.41 6.47", "Mo 5.39 3.86 6.46", "Mo 0.87 1.29 6.46", "Mo 8.14 3.88 6.44", "Mo 2.68 3.84 6.44", "Mo 6.36 8.99 6.43", "Mo -0.92 6.42 6.43", "Mo 7.24 6.43 6.36", "Mo 0.95 8.91 6.36", "Mo 6.40 1.29 6.35"]}, "run_times": ["r²SCAN+rVV10 relaxation of the starting surface in our DFT code, with other functionals' single points (72 atoms): 2,544 s on 16 vCPUs (Intel Xeon).", "r²SCAN+rVV10 relaxations of a gas in our DFT code, with other functionals' single points, 8 runs (1 to 6 atoms): 29 to 989 s each on 8 vCPUs (AMD EPYC, Intel Xeon).", "relaxations with the treatment undone, on the learned potential PET-MAD-S (1.6): 25 s on 32 vCPUs (AMD EPYC 9755).", "r²SCAN+rVV10 relaxations of the surfaces that products leave behind, in our DFT code, with other functionals' single points, 2 runs (71 to 79 atoms): 2,763 to 7,504 s each on 32 vCPUs (AMD EPYC, Intel Xeon).", "basin hopping on the learned potentials PET-MAD-XS and PET-MAD-S (1.6), 5 runs (84 atoms): 937 to 2,153 s each on 16 vCPUs (AMD EPYC, Intel Xeon).", "random changes to structures, with no calculation, 2 runs: 4 s each on 4 vCPUs (AMD EPYC).", "relaxations with a learned potential, and not DFT, 6 runs (84 atoms): 1 to 27 s each on one shared H100.", "r²SCAN+rVV10 relaxations of a coverage's candidates in our DFT code, with other functionals' single points, 5 runs (84 atoms): 3,955 to 9,308 s each on 32 vCPUs (AMD EPYC, AMD EPYC 9755, Intel Xeon 6975P-C).", "a look for atoms to remove, on the learned potential PET-MAD-S (1.6): 31 s on 32 vCPUs (AMD EPYC 9755)."]}